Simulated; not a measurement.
{"material": "A free film of θ (C2/m) Al2O3 with (001) faces, 6 layers of cations thick, in a 2×1 cell, at its crystal's own lattice, with 1 × (NH3 taken up) on each face of the cell", "series": ["A free film of θ (C2/m) Al2O3 with (001) faces, 6 layers of cations thick, in a 2×1 cell, at its crystal's own lattice, with both faces ended alike. What changes is the ending.", "A free film of θ (C2/m) Al2O3 with (001) faces, 6 layers of cations thick, in a 2×1 cell, at its crystal's own lattice, with n × (NH3 taken up) on each face of the cell. What changes is the number n."], "method": "Plane-wave PAW DFT in VASP 6.6.1, with static nuclei and a 600 eV cutoff, on a neutral periodic film of Al24O36H6N2 with 14 Å of vacuum and a dipole correction. It was cut from the crystal's r²SCAN+rVV10 structure (indexed on a cell of 11.771, 2.904 and 5.610 Å at 90.0°, 104.0° and 90.0°), with a face of 5.807 × 6.062 Å at 76.1°. Energies are on a 2×2 k-mesh that is shifted off Γ. Levels are on a 2×2 one with Γ, which can miss a band's edge, and so are HSE06's energies, as differences from r²SCAN+rVV10's. One-shot HSE06 is HSE06's energy and levels on r²SCAN+rVV10's orbitals, without self-consistency. There is no vibrational energy, substrate or electrode. The learned potential PET-MAD, with an electrostatic term of ours, relaxed 742 arrangements of a face on 2 cuts of the crystal, with the inside held, and then 62 whole films. It also relaxed 3 starts made from the forms that like films take at another thickness or strain, in a smaller cell or in a like compound. With steps from PET-MAD, r²SCAN+rVV10 relaxed 5 structures, and this is the lowest that keeps the phase. The others ended +0.04, +1.51, +1.55 and +1.60 eV from it. No larger cell was searched, and no other phase unless this film or a like one fell into it. Its cations were cut only as they can be in the face's smallest cell. Every atom was free, with no symmetry. The other functionals' values are single points on that structure and on its crystal's. By our own marks, a film keeps its phase if at most a twentieth of its middle layers' bonds break, as few are new, and as vectors they lie within 0.35 Å of the crystal's on average. A bond that moves by over 1.2 Å counts as broken.", "known_errors": ["r²SCAN+rVV10's adsorption energies of water, with no vibrations, against 10 heats measured on oxides' powders: 39% off on average (our mark is 25%), and 10 are too large in size; the changes between them are 59% off (mark 50%), and 26 of 33 go the right way. This missed our marks.", "r²SCAN+rVV10's adsorption energies of water and ammonia, with no vibrations, against 6 from thermal desorption off single faces of TiO2 and MgO: 24% off on average (our mark is 25%), and 5 are too large in size; the changes between them are 40% off (mark 50%), and 6 of 6 go the right way. This met our marks.", "r²SCAN+rVV10's surface energies with water, against 7 measured on powders: 62% off on average (our mark is 25%), and 0 are too large in size; the changes between them are 92% off (mark 50%), and 13 of 17 go the right way. This missed our marks.", "The crystals' ionisation energies in HSE06, one-shot or self-consistent, against 9 from photoemission on oxides and GaN: 7% off on average (our mark is 10%), and 3 are too large in size; the changes between them are 71% off (mark 50%), and 24 of 27 go the right way. This missed our marks.", "A search with twice the effort, from another seed, found a lower form, by over 0.02 J/m², in 3 of 34 films with an ending or moved ions that keep their phase. The largest gain was 0.09 J/m², or 8% of their mean surface energy.", "The records give the forms so found, but a film with no such start may have missed as much.", "With hydrogen on the faces, the levels depend on which of several nearly tied arrangements is lowest. In 33 of our first 94 watered films with several forms, those within 0.1 eV of each other differed by over 0.5 eV in the vacuum's step, and by up to 1.9 eV, or 30% of an ionisation energy.", "In PBEsol, Quantum ESPRESSO's energies for each area differ from VASP's by 1.1% on average, in 82 of our bare films.", "On average over the 27 of our bare Al2O3 films that had both, one-shot HSE06 differs from self-consistent HSE06 by 0.2% in the energy for each area, +0.06 eV (+0.8%) in the ionisation energy and -0.01 eV (-0.2%) in the gap."], "thickness_at_the_crystal's_density_nm": 1.63, "r²SCAN+rVV10_phase": "Of the 56 bonds that its middle has as cut, it has broken 0, and it has made 0 new. As vectors they lie 0.02 Å from the crystal's. The coordination there is 4.9. So it keeps its phase.", "energies": {"about": "The film's energy over that of its crystal and the gases, for the area of its two faces, so it's their mean. The cell takes up 2 NH3, as free molecules at 0 K.", "surface_energy_J_per_m2": {"r²SCAN+rVV10": 0.996, "r²SCAN": 0.86, "PBEsol": 0.754, "LDA": 0.724, "one-shot HSE06": 0.781, "spread_as_percent_of_the_main_value": 27}, "the_compound's_usual_phase": "α (corundum, R-3c)", "the_film's_energy_over_that_phase's_crystal_and_the_gases_meV_per_cation": {"r²SCAN+rVV10": 254.0, "r²SCAN": 207.4, "PBEsol": 228.8, "LDA": 256.5, "one-shot HSE06": 183.9}, "its_own_crystal's_part_of_that_meV_per_cation": {"r²SCAN+rVV10": 76.9, "r²SCAN": 54.6, "PBEsol": 94.7, "LDA": 127.8, "one-shot HSE06": 45.1}, "coverage": "2.93 × (NH3 taken up) per nm²", "energy_of_the_change_from_the_bare_film_eV": {"for": "each (NH3 taken up)", "r²SCAN+rVV10": -2.066, "r²SCAN": -1.896, "PBEsol": -2.038, "LDA": -2.521, "one-shot HSE06": -1.758, "methods_agree_on_the_sign": "yes"}}, "r²SCAN+rVV10_stress": {"about": "The film's stress beyond its crystal's, as the mean of its two faces. It's positive where a face would shrink, and x is along the cell's first axis.", "surface_stress_N_per_m": {"xx": -3.59, "yy": -1.38, "xy": -0.1}}, "levels_eV": {"the_top's_vacuum_over_the_bottom's": {"r²SCAN+rVV10": 0.01, "r²SCAN": 0.01, "PBEsol": 0.01, "LDA": 0.01}, "about_the_edges": "Against the vacuum beside each face. The film's own edges are its last filled and first empty levels, wherever in the film they lie. The crystal's edges are those of the bulk, placed by the mean potential at the middle layers' cations, so they leave out surface states and confinement.", "the_film's_own_edges": {"r²SCAN+rVV10": {"top": {"ionisation_energy": 6.2, "electron_affinity": 1.51}, "bottom": {"ionisation_energy": 6.19, "electron_affinity": 1.51}, "gap": 4.68}, "one-shot HSE06": {"top": {"ionisation_energy": 7.01, "electron_affinity": 1.34}, "bottom": {"ionisation_energy": 7.01, "electron_affinity": 1.34}, "gap": 5.67}}, "the_crystal's_edges": {"r²SCAN+rVV10": {"top": {"ionisation_energy": 6.71, "electron_affinity": 1.14}, "bottom": {"ionisation_energy": 6.7, "electron_affinity": 1.14}, "gap": 5.56}, "one-shot HSE06": {"top": {"ionisation_energy": 7.55, "electron_affinity": 0.98}, "bottom": {"ionisation_energy": 7.55, "electron_affinity": 0.98}, "gap": 6.57}}, "change_in_the_crystal's_ionisation_energy_from_the_bare_film_as_the_faces'_mean": {"r²SCAN+rVV10": -1.77, "one-shot HSE06": -1.77, "methods_agree_on_the_sign": "yes"}}, "r²SCAN+rVV10_structure": {"about": "Coordinations are Hoppe's effective ones, with their weighted bond lengths. An anion's charge is Bader's, with its hydrogens'. A face's anions are those down to 1.2 Å under its outer layer of cations.", "space_group_within_0.05_A": "P-1", "its_cut_leaves_two_like_faces": true, "the_crystal": {"coordination": 4.9, "bond_A": 1.85, "bader_charge_e": 2.5, "anions": ["8 O on 3 cations at 1.81 Å, -1.66 e", "4 O on 4 cations at 1.93 Å, -1.68 e"]}, "layers_of_cations_from_the_top": {"coordination": [4.4, 4.9, 4.9, 4.9, 4.9, 4.4], "bond_A": [1.814, 1.843, 1.85, 1.85, 1.843, 1.814], "bader_charge_e": [2.49, 2.5, 2.5, 2.5, 2.5, 2.49]}, "spacings_between_them_A": [2.835, 2.595, 2.836, 2.595, 2.836], "their_changes_from_the_crystal's_percent": [-0.1, -0.4, -0.1, -0.4, -0.1], "each_face's_anions_and_any_foreign_ones_inside": {"top": ["1 NH2 on 2 cations at 1.96 Å, -0.78 e", "1 O on 2 cations at 1.75 Å, -1.59 e", "4 O on 3 cations at 1.80 Å, -1.67 e", "1 OH on 2 cations at 1.82 Å, -0.89 e"], "bottom": ["1 NH2 on 2 cations at 1.96 Å, -0.78 e", "1 O on 2 cations at 1.75 Å, -1.59 e", "4 O on 3 cations at 1.80 Å, -1.67 e", "1 OH on 2 cations at 1.82 Å, -0.89 e"]}, "cell_A": [[5.807, 0.0, 0.0], [1.452, 5.886, 0.0], [0.0, 0.0, 32.3]], "fractional_positions": {"H": "0.1875 0.2738 0.7832; 0.1206 0.5529 0.7790; 0.6959 0.0733 0.7424; 0.6100 0.7010 0.2576; 0.1851 0.2214 0.2210; 0.1181 0.5005 0.2168", "N": "0.1579 0.4050 0.7630; 0.1478 0.3693 0.2370", "O": "0.9446 0.0836 0.7377; 0.5183 0.0760 0.7365; 0.3258 0.6901 0.7167; 0.8330 0.6784 0.7162; 0.6594 0.3575 0.6881; 0.1731 0.3163 0.6825; 0.0227 0.9069 0.6515; 0.5239 0.9059 0.6511; 0.8616 0.5511 0.6240; 0.3628 0.5518 0.6240; 0.7069 0.1719 0.5964; 0.2076 0.1690 0.5949; 0.0403 0.8348 0.5733; 0.5418 0.8352 0.5730; 0.3853 0.4550 0.5433; 0.8864 0.4549 0.5432; 0.7271 0.0904 0.5183; 0.2276 0.0878 0.5181; 0.0777 0.6866 0.4819; 0.5782 0.6840 0.4817; 0.4189 0.3195 0.4568; 0.9201 0.3194 0.4567; 0.7636 0.9392 0.4270; 0.2652 0.9396 0.4267; 0.0979 0.6054 0.4052; 0.5987 0.6025 0.4036; 0.9429 0.2226 0.3760; 0.4440 0.2233 0.3760; 0.7817 0.8685 0.3489; 0.2830 0.8674 0.3485; 0.1326 0.4580 0.3175; 0.6463 0.4168 0.3119; 0.4728 0.0958 0.2838; 0.9800 0.0841 0.2833; 0.7875 0.6982 0.2635; 0.3612 0.6906 0.2622", "Al": "0.9312 0.3626 0.7193; 0.3887 0.3699 0.7185; 0.0353 0.8504 0.7059; 0.5440 0.8338 0.7042; 0.6511 0.3958 0.6343; 0.1512 0.3954 0.6309; 0.2838 0.8627 0.6159; 0.7847 0.8628 0.6158; 0.9641 0.1425 0.5532; 0.4641 0.1421 0.5532; 0.5958 0.6153 0.5346; 0.0955 0.6165 0.5345; 0.2098 0.1579 0.4655; 0.7095 0.1592 0.4654; 0.8412 0.6323 0.4468; 0.3412 0.6319 0.4468; 0.5209 0.9117 0.3842; 0.0219 0.9117 0.3841; 0.1544 0.3791 0.3691; 0.6546 0.3785 0.3657; 0.7618 0.9405 0.2958; 0.2706 0.9238 0.2940; 0.9170 0.4043 0.2815; 0.3744 0.4117 0.2806"}}, "notes_on_the_results": {"doubts": ["It lies on another cut of the crystal than the one that breaks the fewest bonds, on which it ended higher or left its phase. Like films may lie on either cut, and a difference between them can be mainly due to that."]}, "run_times": ["a crystal's r²SCAN+rVV10 relaxation in VASP, with steps from PET-MAD (10 atoms): 394 s on 16 vCPUs (Intel Xeon).", "a search of the faces with the learned potential PET-MAD, 7 runs (30 to 68 atoms): 96 to 349 s each on 16 vCPUs (AMD EPYC, Intel Xeon).", "a film's r²SCAN+rVV10 relaxation in VASP, with steps from PET-MAD, 6 runs (30 atoms): 283 to 620 s each on 16 vCPUs (AMD EPYC, Intel Xeon).", "a film's r²SCAN+rVV10 relaxation in VASP, with steps from PET-MAD, 5 runs (68 atoms): 204 to 610 s each on 32 vCPUs (AMD EPYC).", "relaxations with the learned potential PET-MAD, 6 runs (30 to 68 atoms): 20 to 42 s each on 8 vCPUs (AMD EPYC, Intel Xeon).", "a film's single points in VASP, in r²SCAN+rVV10, r²SCAN, PBEsol and the LDA, with Bader's charges by critic2 (68 atoms): 414 s on 32 vCPUs (AMD EPYC).", "a film's one-shot HSE06 single point in VASP, after one in r²SCAN+rVV10, 2 runs (30 to 68 atoms): 105 to 373 s each on 16 vCPUs (AMD EPYC).", "a crystal's single points in VASP, in r²SCAN+rVV10, r²SCAN, PBEsol and the LDA, with Bader's charges by critic2, 2 runs (10 to 20 atoms): 132 to 176 s each on 16 vCPUs (AMD EPYC).", "a crystal's one-shot HSE06 single point in VASP, after one in r²SCAN+rVV10 (20 atoms): 112 s on 16 vCPUs (Intel Xeon).", "a crystal's one-shot HSE06 single point in VASP, after one in r²SCAN+rVV10, 3 runs (10 atoms): 70 to 212 s each on 8 vCPUs (AMD EPYC).", "a crystal's r²SCAN+rVV10 relaxation in VASP, with steps from PET-MAD (10 atoms): 409 s on 8 vCPUs (AMD EPYC).", "a crystal's single points in VASP, in r²SCAN+rVV10, r²SCAN, PBEsol and the LDA, with Bader's charges by critic2, 2 runs (10 atoms): 143 to 185 s each on 8 vCPUs (AMD EPYC).", "a film's single points in VASP, in r²SCAN+rVV10, r²SCAN, PBEsol and the LDA, with Bader's charges by critic2 (30 atoms): 188 s on 16 vCPUs (AMD EPYC).", "a film's HSE06 single point in VASP, after one in r²SCAN+rVV10 (30 atoms): 466 s on 32 vCPUs (AMD EPYC).", "a crystal's HSE06 single point in VASP, after one in r²SCAN+rVV10 (10 atoms): 370 s on 16 vCPUs (AMD EPYC).", "a molecule's r²SCAN+rVV10 relaxation in VASP, and its single points in the other functionals (4 atoms): 344 s on 16 vCPUs (Intel Xeon)."]}